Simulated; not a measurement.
{"formula": "Mg3Ni3PdO8", "space_group": "R-3m", "property": "electronic permittivity and Born charges", "method": {"name": "HSE06 perturbation theory, with the ions held, on the structure from r²SCAN+U (U = 2.4 eV on Ni), in its magnetic order", "program": "dft", "known_error": "In our tests of HSE06 on 15 magnetic insulators, beside four in which it gave no value or didn't finish, the electronic permittivity was typically 6% from the measured one, and no crystal's mean error was much over 10%, except in two compounds of Eu, whose values were 20 and 51% too high."}, "notes": ["The indices and the reflectance, at normal incidence, hold well below the gap and above the vibrations, and the polarisability is by Clausius and Mossotti's relation. A single permittivity is a mean over directions, and the single index and the reflectance follow from the mean electronic permittivity. The principal indices are listed lowest first, and the birefringence is their spread.", "Tensors have x along a and y in the plane of a and b, and a Born tensor is that of the atom at its site's listed position, with a row for each direction of the field. An element's sites are numbered in the structure's order.", "The structure's stability wasn't tested in HSE06.", "The remaining notes are on the crystal's structure and ground state.", "In our tests on oxides of divalent Mn or Ni, the gap in r²SCAN with a U was mostly too narrow, by up to 1.8 eV.", "r²SCAN+U can choose the wrong magnetic order, or give one to a crystal that really has none."], "values": {"electronic_permittivity": 4.18, "refractive_index": 2.04, "principal_refractive_indices": [1.957, 2.086, 2.086], "birefringence": 0.129, "reflectance_below_the_gap": 0.118, "electronic_polarisability_Å3_per_formula_unit": 18.3, "electronic_permittivity_tensor": [[4.35, 0, 0], [0, 4.35, 0], [0, 0, 3.83]], "born_charges_e": [{"site": "Mg", "mean": 2.15, "tensor": [[1.27, 0, 0], [0, 2.32, -0.29], [0, -0.24, 2.87]]}, {"site": "Ni", "mean": 2.02, "tensor": [[2.93, 0, 0], [0, 1.87, 0.39], [0, 0.3, 1.24]]}, {"site": "Pd", "mean": 2.38, "tensor": [[2.58, 0, 0], [0, 2.58, 0], [0, 0, 1.99]]}, {"site": "O1", "mean": -2.03, "tensor": [[-2.01, 0, 0], [0, -2.01, 0], [0, 0, -2.06]]}, {"site": "O2", "mean": -1.81, "tensor": [[-1.96, 0.18, -0.14], [0.18, -1.75, 0.08], [-0.18, 0.11, -1.7]]}]}, "structure": {"cell": {"a": 5.961, "c": 14.516}, "sites": [["Mg", "9d", 0.5, 0, 0.5], ["Ni", "9e", 0.5, 0, 0], ["Pd", "3a", 0, 0, 0], ["O", "6c", 0, 0, 0.2485], ["O", "18h", 0.1581, 0.8419, 0.0791]], "relaxed_in": "r²SCAN+U (U = 2.4 eV on Ni)", "starting_structure": "a calculated one from the Alexandria database"}, "ground_state": {"method": "r²SCAN+U", "program": "dft", "energy_above_hull_meV_per_atom": 10, "magnetic_order": "antiferromagnetic"}, "run_times": {"this_property": ["HSE06 single point (30 atoms, 25 k-points, spin-polarised): 29 s on 16 vCPUs (AMD EPYC).", "HSE06 DFPT permittivity and Born charges with their ground state (30 atoms, 25 k-points, further k-points of its own for the field's response, spin-polarised): 4.1 min on 32 vCPUs (Intel Xeon).", "Together these used 2.3 vCPU-hours."]}}